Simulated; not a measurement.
{"material": "amorphous SiO₂/largely crystalline HfO₂ with an oxide layer of 50% Ca and 50% Ce, at 10.9×10¹⁴ cations/cm²", "family": "thinner and thicker dipole layers between amorphous silica and largely crystalline hafnia", "design": {"dopant": "Ca", "codopant": "Ce", "share": 50, "cations": 12}, "added_cations_1e14_per_cm2": {"Ca": 5.44, "Ce": 5.44}, "method": "Learned potentials made this structure. NEP89 quenched the two films, and PET-MAD relaxed them, and then, with every mass set to 25 u, melted the middle of the stack at 5000 K, held it at 3200 K for 4.5 ps, cooled it to 1400 K in 9 ps and then to 100 K, and relaxed it. r²SCAN at 500 eV (PAW, Γ point, dipole correction) then relaxed it for up to 12 steps, towards 0.12 eV/Å. Atoms tagged 0 stayed where the potentials put them, and those tagged 2 moved as one body. The undoped stacks' and crystalline oxides' values were calculated beforehand in the DFT code, with the same PAW files. A threshold shift is the vacuum step of a blank, which is the same stack with a layer of HfO₂, less this stack's. The blank's layer has as many cations as this one. What HSE06 adds to the blank is taken from a blank with eight. No cell was tested for whether bonds still join the silica to the hafnia.", "check_against_measurements": "At this dose the method failed its check. With La, Al and Y, mean shifts from the blank were 0.37 V off, where predicting no shift gives 0.29, though the three came out in the measured order. From the stack with no layer, which wasn't the check's zero, they were 0.20 V off. The measured values were interpolated or scaled from other doses, and the other elements and quantities are unchecked at this one. No measured shift was compared for Ca. No measured shift was compared for Ce.", "limits": "There is no silicon channel, gate metal or fixed charge, and the layer was put at the interface by hand. The potentials have no explicit long-range electrostatics. PET-MAD's energies favour large dipoles more than r²SCAN's do, so it probably exaggerates differences between layers. The slab's free faces can set its gap. The melt's height is fixed by an assumed volume for each oxide, which the added thickness mostly repeats.", "note": "This is one small glass. Its step scatters from glass to glass by 0.6 to 1.2 V, depending on the layer, so only the mean of many is a prediction. A state's shares are as the DFT code divides it among the atoms, and another division would give other shares.", "zero_of_the_shifts": "The blank only adds HfO₂ to HfO₂, which should shift nothing, yet its vacuum step lies 0.41 ± 0.05 V from that of the stack with no layer, for an unknown cause. So the zero of these shifts is unsure by about that much, and those from the blank were mostly more negative than the measured ones.", "threshold_shift_of_all_cells_V": {"mean": -0.842, "standard_error": 0.06, "cells": 122, "mean_from_the_stack_with_no_layer": -0.416}, "r2SCAN": {"vacuum_step_hafnia_less_silica_eV": -1.273, "slab_gap_eV": 1.331, "highest_filled_state_shares": {"O": 0.93, "Si": 0.04, "Hf": 0.0, "Ca": 0.01, "Ce": 0.01}, "lowest_empty_state_shares": {"O": 0.04, "Si": 0.0, "Hf": 0.0, "Ca": 0.0, "Ce": 0.96}, "threshold_shift_V": -0.537, "largest_force_left_eV_per_angstrom": 0.706, "dopants": {"Ca": {"effective_coordination_number": 5.14, "oxygen_bond_angstrom": 2.362, "share_of_its_oxygens_on_Si": 0.57, "share_of_its_oxygens_on_Hf": 0.43}, "Ce": {"effective_coordination_number": 5.57, "oxygen_bond_angstrom": 2.246, "share_of_its_oxygens_on_Si": 0.38, "share_of_its_oxygens_on_Hf": 0.56}}, "Si_O_Si_bridges": 39, "oxygens_on_one_Si": 18, "O_O_bonds": 0}, "structure_from_the_learned_potentials": {"cell_angstrom": [10.5, 10.5, 30.0], "elements": "O Si Si Si O O O Si O O O Si Si O Si O Si Si Si O Si O O Si O O O Si Si O O O O O Si O O Si O O Si O O O O Si O O Si O O O O Si O Si O O O Si Si O O Si O O O O O O O O Hf O O Hf O O O O Hf O O Hf Hf O Hf O O O Hf O Hf O O O O O Hf O Hf O O O Hf O O Hf O O Hf Hf O O Hf O O O O Hf Hf O O O O Hf O Hf O O Hf O O O Hf O O O Hf O Hf O O Hf Ca Ca Ce O Ce Ce O O Ca O Ca O Ca O O O Ca O Ce Ce O O O O O O O O O Ce", "tags": "111000111110010001101110010110011100010110000011001010110000011100100001212122111212211222111112212121112212111121222211221111222212112222221121111111111111111111111111111111", "positions_angstrom": [[1.371, 0.655, 15.924], [2.696, 6.852, 13.367], [6.644, 7.053, 8.977], [1.159, 3.825, 5.794], [6.919, 7.622, 5.81], [6.469, 1.469, 6.032], [9.903, 4.422, 9.802], [8.666, 5.294, 10.503], [0.431, 2.343, 17.659], [7.101, 2.349, 10.169], [4.201, 9.293, 11.116], [8.874, 3.632, 6.12], [10.361, 4.846, 8.295], [9.841, 9.05, 12.102], [3.841, 4.795, 5.598], [1.033, 4.197, 7.381], [7.846, 0.888, 6.709], [7.215, 0.778, 9.792], [4.257, 10.376, 9.911], [4.77, 3.497, 5.199], [3.804, 2.85, 11.012], [10.393, 0.68, 10.382], [1.751, 3.205, 15.334], [8.081, 8.376, 6.694], [1.217, 0.791, 8.031], [5.827, 0.028, 9.658], [1.856, 8.238, 7.212], [6.386, 5.247, 15.944], [0.763, 10.333, 9.303], [8.982, 2.022, 6.413], [10.392, 9.069, 8.664], [3.905, 3.854, 9.689], [3.121, 6.335, 14.8], [1.583, 5.928, 12.54], [2.26, 1.358, 6.928], [3.602, 4.779, 7.197], [3.718, 9.927, 8.422], [6.808, 3.102, 11.573], [2.317, 4.683, 5.006], [7.708, 4.481, 11.538], [9.503, 0.127, 11.67], [7.567, 8.204, 8.253], [1.594, 2.268, 5.78], [10.159, 4.002, 5.168], [4.715, 6.122, 5.276], [6.066, 3.047, 6.082], [3.922, 6.998, 12.239], [8.027, 0.042, 10.981], [0.318, 7.854, 7.687], [0.245, 6.421, 8.461], [1.753, 9.426, 10.224], [8.157, 9.908, 6.153], [5.89, 7.452, 10.358], [4.162, 3.597, 8.14], [5.217, 3.223, 11.77], [5.053, 8.033, 11.668], [7.372, 3.883, 5.558], [3.384, 2.216, 7.741], [7.768, 0.681, 8.294], [3.17, 9.232, 7.045], [5.41, 7.195, 6.286], [2.598, 3.092, 11.982], [7.672, 5.866, 9.362], [0.73, 2.184, 16.069], [5.585, 6.609, 7.801], [2.811, 0.039, 6.152], [3.729, 1.315, 10.417], [9.612, 7.793, 6.567], [8.996, 4.578, 7.442], [4.389, 8.449, 6.354], [5.712, 3.369, 7.654], [6.299, 3.813, 15.207], [4.263, 0.03, 24.566], [1.888, 3.508, 19.421], [5.736, 0.031, 23.181], [3.211, 0.022, 20.787], [2.971, 8.788, 24.938], [8.256, 7.029, 22.986], [9.724, 0.879, 13.064], [7.501, 5.158, 17.185], [0.525, 1.905, 19.68], [8.259, 3.53, 22.987], [8.257, 10.088, 15.521], [4.264, 3.531, 24.568], [6.848, 5.283, 23.472], [1.841, 0.311, 19.207], [0.715, 5.213, 19.331], [5.731, 7.032, 23.178], [0.164, 1.78, 24.989], [0.164, 8.782, 24.991], [2.893, 10.463, 17.227], [9.757, 3.737, 19.667], [8.204, 3.342, 20.916], [6.908, 0.098, 19.355], [1.84, 5.302, 21.313], [3.01, 0.032, 22.98], [5.411, 8.779, 24.994], [4.414, 5.29, 20.926], [9.516, 3.53, 24.569], [6.095, 8.336, 12.876], [1.597, 5.285, 23.466], [1.855, 8.771, 21.194], [9.65, 7.494, 14.782], [4.987, 5.453, 16.784], [1.601, 1.783, 23.465], [0.48, 7.034, 23.176], [10.457, 5.44, 17.462], [6.851, 1.781, 23.474], [1.888, 1.762, 21.333], [4.532, 7.167, 19.053], [5.766, 8.777, 19.5], [8.329, 7.2, 20.916], [5.736, 3.532, 23.181], [9.955, 6.585, 20.027], [1.6, 8.783, 23.464], [0.485, 0.032, 23.175], [0.162, 5.282, 24.991], [5.409, 5.282, 24.994], [7.13, 7.174, 19.32], [3.316, 3.52, 20.803], [9.513, 7.031, 24.568], [8.262, 0.025, 22.988], [9.609, 1.745, 21.169], [4.51, 3.597, 18.968], [7.391, 2.304, 12.822], [8.088, 10.247, 17.558], [3.008, 3.533, 22.984], [9.518, 0.029, 24.567], [8.222, 5.283, 24.942], [8.224, 1.783, 24.943], [8.35, 0.143, 20.868], [2.968, 5.287, 24.937], [9.363, 8.585, 17.777], [3.947, 9.164, 16.134], [6.849, 8.781, 23.471], [3.004, 7.04, 22.982], [0.483, 3.533, 23.176], [2.972, 1.784, 24.937], [4.26, 7.033, 24.566], [5.412, 1.781, 24.994], [3.227, 6.991, 20.795], [2.011, 6.775, 19.147], [8.222, 8.78, 24.944], [5.451, 1.74, 18.725], [8.796, 3.338, 17.565], [1.053, 3.759, 13.2], [7.662, 1.682, 14.756], [9.499, 8.946, 20.904], [0.528, 8.744, 19.279], [5.84, 5.284, 19.101], [6.52, 8.975, 17.379], [1.848, 8.29, 13.263], [3.981, 3.487, 15.781], [6.947, 6.57, 15.138], [0.15, 9.614, 14.412], [4.389, 1.705, 20.599], [8.126, 7.283, 13.078], [4.361, 8.794, 21.02], [4.338, 10.248, 18.899], [7.218, 1.57, 17.158], [3.185, 7.075, 16.953], [9.704, 2.455, 15.472], [0.874, 7.708, 11.328], [5.874, 9.06, 15.177], [9.516, 0.404, 19.039], [1.708, 8.808, 17.499], [7.073, 1.74, 21.432], [7.398, 5.261, 21.242], [4.15, 1.644, 17.163], [5.835, 0.468, 14.62], [7.004, 8.839, 21.301], [7.024, 3.227, 19.259], [9.376, 6.45, 11.373], [9.042, 6.833, 16.578]]}, "structure_after_r2SCAN": {"cell_angstrom": [10.5, 10.5, 30.0], "elements": "O Si Si Si O O O Si O O O Si Si O Si O Si Si Si O Si O O Si O O O Si Si O O O O O Si O O Si O O Si O O O O Si O O Si O O O O Si O Si O O O Si Si O O Si O O O O O O O O Hf O O Hf O O O O Hf O O Hf Hf O Hf O O O Hf O Hf O O O O O Hf O Hf O O O Hf O O Hf O O Hf Hf O O Hf O O O O Hf Hf O O O O Hf O Hf O O Hf O O O Hf O O O Hf O Hf O O Hf Ca Ca Ce O Ce Ce O O Ca O Ca O Ca O O O Ca O Ce Ce O O O O O O O O O Ce", "tags": "111000111110010001101110010110011100010110000011001010110000011100100001212122111212211222111112212121112212111121222211221111222212112222221121111111111111111111111111111111", "positions_angstrom": [[1.815, 0.597, 15.609], [2.841, 6.957, 13.106], [6.678, 7.028, 8.942], [1.159, 3.825, 5.794], [6.919, 7.622, 5.81], [6.469, 1.469, 6.032], [9.906, 4.373, 9.778], [8.687, 5.277, 10.447], [0.716, 2.18, 17.318], [7.064, 2.429, 10.036], [4.199, 9.22, 11.054], [8.874, 3.632, 6.12], [10.361, 4.846, 8.295], [9.865, 9.013, 11.875], [3.841, 4.795, 5.598], [1.033, 4.197, 7.381], [7.846, 0.888, 6.709], [7.172, 0.838, 9.76], [4.196, 10.398, 9.924], [4.77, 3.497, 5.199], [3.826, 2.86, 11.071], [10.37, 0.714, 10.307], [2.462, 3.133, 15.359], [8.081, 8.376, 6.694], [1.217, 0.791, 8.031], [5.768, 0.12, 9.694], [1.856, 8.238, 7.212], [6.751, 5.21, 15.56], [0.755, 10.364, 9.267], [8.982, 2.022, 6.413], [10.392, 9.069, 8.664], [3.951, 3.822, 9.711], [2.756, 6.122, 14.473], [1.965, 6.098, 11.957], [2.26, 1.358, 6.928], [3.602, 4.779, 7.197], [3.718, 9.927, 8.422], [6.861, 3.133, 11.478], [2.317, 4.683, 5.006], [7.631, 4.582, 11.461], [9.499, 0.098, 11.552], [7.567, 8.204, 8.253], [1.594, 2.268, 5.78], [10.159, 4.002, 5.168], [4.715, 6.122, 5.276], [6.066, 3.047, 6.082], [4.382, 7.117, 12.542], [8.006, 0.092, 10.927], [0.318, 7.854, 7.687], [0.245, 6.421, 8.461], [1.81, 9.516, 10.148], [8.157, 9.908, 6.153], [5.973, 7.424, 10.339], [4.162, 3.597, 8.14], [5.286, 3.139, 11.821], [5.267, 8.15, 11.628], [7.372, 3.883, 5.558], [3.384, 2.216, 7.741], [7.768, 0.681, 8.294], [3.17, 9.232, 7.045], [5.41, 7.195, 6.286], [2.719, 3.226, 12.125], [7.74, 5.866, 9.278], [1.262, 2.159, 15.788], [5.585, 6.609, 7.801], [2.811, 0.039, 6.152], [3.644, 1.309, 10.505], [9.612, 7.793, 6.567], [8.996, 4.578, 7.442], [4.389, 8.449, 6.354], [5.712, 3.369, 7.654], [6.916, 3.811, 14.77], [4.655, -0.067, 24.166], [2.266, 3.409, 19.006], [6.127, -0.066, 22.781], [3.586, -0.111, 20.42], [3.362, 8.691, 24.538], [8.647, 6.932, 22.587], [9.811, 0.732, 12.983], [7.818, 5.14, 16.849], [0.912, 1.811, 19.324], [8.65, 3.433, 22.588], [8.55, 9.964, 15.139], [4.655, 3.434, 24.169], [7.239, 5.186, 23.073], [2.233, 0.214, 18.832], [1.112, 5.126, 18.9], [6.122, 6.935, 22.779], [0.556, 1.683, 24.589], [0.555, 8.685, 24.592], [3.311, 10.349, 16.906], [10.16, 3.676, 19.316], [8.588, 3.251, 20.522], [7.318, 0.038, 18.967], [2.212, 5.196, 20.904], [3.401, -0.065, 22.581], [5.803, 8.682, 24.594], [4.796, 5.216, 20.554], [9.907, 3.433, 24.17], [6.431, 8.657, 12.635], [1.988, 5.188, 23.067], [2.247, 8.676, 20.791], [9.995, 7.343, 14.454], [5.288, 5.24, 16.28], [1.992, 1.686, 23.066], [0.871, 6.937, 22.776], [10.809, 5.339, 17.042], [7.242, 1.684, 23.074], [2.272, 1.676, 20.945], [4.948, 7.065, 18.65], [6.165, 8.675, 19.117], [8.73, 7.099, 20.51], [6.127, 3.435, 22.782], [10.316, 6.536, 19.494], [1.991, 8.686, 23.065], [0.876, -0.065, 22.776], [0.553, 5.185, 24.592], [5.8, 5.185, 24.595], [7.558, 7.1, 18.891], [3.67, 3.448, 20.42], [9.905, 6.934, 24.169], [8.653, -0.072, 22.589], [9.984, 1.662, 20.797], [4.905, 3.496, 18.674], [7.684, 2.292, 12.527], [8.517, 10.206, 17.209], [3.399, 3.436, 22.585], [9.91, -0.068, 24.168], [8.613, 5.186, 24.543], [8.616, 1.686, 24.544], [8.762, 0.036, 20.493], [3.359, 5.19, 24.538], [9.866, 8.622, 17.222], [4.321, 9.063, 15.745], [7.24, 8.684, 23.072], [3.395, 6.944, 22.583], [0.874, 3.436, 22.777], [3.363, 1.687, 24.538], [4.652, 6.936, 24.167], [5.803, 1.684, 24.595], [3.624, 6.898, 20.401], [2.422, 6.663, 18.741], [8.613, 8.684, 24.545], [5.848, 1.662, 18.528], [9.252, 3.377, 17.181], [1.617, 4.311, 13.61], [8.246, 1.709, 14.416], [9.894, 8.821, 20.54], [0.916, 8.664, 18.885], [6.219, 5.194, 18.716], [6.92, 8.955, 17.046], [1.989, 8.354, 13.009], [4.728, 2.938, 15.153], [7.245, 6.596, 14.828], [0.441, 9.55, 14.252], [4.751, 1.598, 20.274], [8.324, 7.38, 12.891], [4.764, 8.666, 20.664], [4.713, 10.112, 18.588], [7.939, 1.559, 16.728], [3.509, 6.88, 16.554], [10.393, 2.636, 14.989], [0.906, 7.718, 11.069], [6.257, 9.282, 14.875], [9.95, 0.233, 18.732], [2.162, 8.699, 17.134], [7.446, 1.647, 21.016], [7.788, 5.172, 20.825], [4.713, 1.461, 16.882], [6.192, 0.774, 14.473], [7.402, 8.737, 20.896], [7.43, 3.147, 18.843], [9.469, 6.422, 11.26], [9.347, 6.794, 16.272]]}, "run_times": ["melt and quench of 2 cells with the learned potential PET-MAD, 64 runs (174 atoms): 2,897 to 6,172 s each on 4 vCPUs (AMD EPYC, Intel Xeon).", "r²SCAN relaxation, 128 runs (174 atoms): 492 to 6,508 s each on 16 vCPUs (AMD EPYC, Intel Xeon).", "HSE06 single point, 3 runs (174 atoms): 1,021 to 1,399 s each on 16 vCPUs (Intel Xeon)."]}